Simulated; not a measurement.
{"formula": "KBa2WO6", "space_group": "P2_1/c", "property": "relaxed structure and formation energy", "method": {"name": "r²SCAN", "program": "dft", "known_error": "On oxides and halides in our tests, it missed measured formation enthalpies by 0.07 eV per atom and volumes by 1% on average. Its competing phases and elements may have used any of our builds. Put on one zero, their energies agreed within 0.13 meV per atom in nine of ten, but about one magnetic run in fifty ended in another state."}, "notes": ["A learned potential took the relaxation's first steps, and DFT finished it. No distortion of lower symmetry was looked for, except any that an order of spins or orbitals brings, so the crystal may be unstable against one.", "The values with spin–orbit coupling rest on a further run, with no atom moved and the spins started along c. All the others leave it out.", "The hull is built from a list of measured and predicted phases of these elements, in the same method. Most of those were relaxed by a learned potential and then loosely by DFT, which in a few left the potential's cell as it was.", "In our tests the cohesive energies of 22 transition metals missed by 0.4 eV per atom on average, and a compound carries its elements' errors in proportion.", "A label such as O1 counts that element's sites, in the structure's order.", "The formation energy is relative to bcc K, bcc Ba, bcc W and O₂ molecules.", "Our list of phases has no other structure of this formula, so none was compared.", "Without a U, r²SCAN can turn an insulating oxide or halide with moments into a metal.", "r²SCAN can give a metal moments that are too large, or that the real one lacks, and can choose the wrong order."], "caution": "Some of these results are doubtful; see the notes after them.", "structure": {"cell": {"a": 6.071, "b": 6.402, "c": 10.471, "beta": 124.33}, "sites": [["K", "2a", 0, 0, 0], ["Ba", "4e", 0.2289, 0.0536, 0.744], ["W", "2d", 0.5, 0, 0.5], ["O", "4e", 0.205, 0.1624, 0.4638], ["O", "4e", 0.2823, 0.7492, 0.9405], ["O", "4e", 0.3842, 0.0449, 0.2899]], "relaxed_in": "r²SCAN", "before_relaxation": {"source": "a calculated one from the Alexandria database", "space_group": "P2_1/c", "cell": {"a": 6.18, "b": 6.489, "c": 10.678, "beta": 124.42}, "sites": [["K", "2a", 0, 0, 0], ["Ba", "4e", 0.2292, 0.0525, 0.7437], ["W", "2d", 0.5, 0, 0.5], ["O", "4e", 0.2035, 0.1643, 0.4623], ["O", "4e", 0.2787, 0.7482, 0.9351], ["O", "4e", 0.3898, 0.0499, 0.2911]]}}, "values": {"formation_energy_eV_per_atom": -2.515, "energy_above_hull_meV_per_atom": 101, "cohesive_energy_eV_per_atom": 5.51, "band_gap_eV": 0.0, "states_at_fermi_level_per_eV_per_atom": 0.18, "unenhanced_sommerfeld_coefficient_mJ_per_K2_per_mol_of_atoms": 0.42, "density_g_per_cm3": 5.87, "volume_Å3_per_atom": 16.8, "magnetic_order": "ferromagnetic", "kind_of_order_is_decided_in_this_method": false, "net_moment_μB_per_formula_unit": 1.0, "formation_energy_with_spin_orbit_eV_per_atom": -2.51, "band_gap_with_spin_orbit_eV": 0.0, "states_at_fermi_level_with_spin_orbit_per_eV_per_atom": 0.18, "dimensions_of_bonding": 3, "is_polar": false, "nearest_neighbours_Å": {"W–O": 1.91, "K–O": 2.6, "Ba–O": 2.64}, "neighbours": {"K": "6 O (2 at 2.60, 2 at 2.63 and 2 at 2.67 Å) [KO₆ octahedron, angles 84 to 96°]", "Ba": "8 O at 2.64 to 3.20 Å [1 more O at 3.59 Å]", "W": "6 O (2 at 1.91, 2 at 1.92 and 2 at 1.94 Å) [WO₆ octahedron]", "O1": "1 W at 1.91 Å, 1 K at 2.63 Å and 3 Ba (1 at 2.67, 1 at 2.94 and 1 at 3.00 Å)", "O2": "1 W at 1.94 Å, 1 K at 2.67 Å and 3 Ba (1 at 2.72, 1 at 2.86 and 1 at 3.20 Å)", "O3": "1 W at 1.92 Å, 1 K at 2.60 Å and 2 Ba at 2.64 and 2.69 Å"}, "shortest_distances_of_other_pairs_Å": {"K–Ba": 3.55, "Ba–W": 3.62}, "lowest_mixture_of_other_formulas": [{"formula": "Ba2WO5", "space_group": "Pnma", "share_of_atoms": 0.6, "formation_energy_eV_per_atom": -2.951, "structure_is_from": "the Materials Project"}, {"formula": "K4WO5", "space_group": "P-1", "share_of_atoms": 0.25, "formation_energy_eV_per_atom": -2.127, "structure_is_from": "the Materials Project"}, {"formula": "BaO2", "space_group": "I4/mmm", "share_of_atoms": 0.15, "formation_energy_eV_per_atom": -2.087, "structure_is_from": "the Materials Project"}], "energy_above_that_mixture_meV_per_atom": 101}, "notes_on_the_results": {"notes": ["The states at the Fermi level are averaged over about 0.1 eV. Its bands overlap so little that this average may be what gives it most of them, so they and the Sommerfeld coefficient are only rough.", "Through its 8 O, Ba shares a face with 1 W, edges with 4 Ba and 2 W, and corners with 6 Ba and 1 W. Through its 6 O, W shares faces with 2 Ba, edges with 4 Ba, and corners with 2 Ba. That count leaves out K.", "The magnetic order is undecided, since the lowest states are too close to rank with confidence.", "It has no gap, as the valence and conduction bands overlap, by at least 0.05 eV.", "With spin–orbit coupling it has no gap, as the valence and conduction bands, of both spins together, overlap by at least 0.05 eV. Without it there is none, as they overlap by at least 0.05 eV. The two overlaps come from different k-points, so a change in them needn't all be the coupling's."]}, "run_times": {"relaxation_and_ground_state": ["The learned potential PET-MAD, first guess at the structure, which DFT may not use (20 atoms): 9 s on 4 vCPUs (Intel Xeon).", "r²SCAN single point, 2 runs (20 atoms): 8 s (60 k-points, light settings) and 12 s (36 k-points, spin-polarised) on 4 vCPUs (AMD EPYC).", "r²SCAN single point, 59 runs (spin-polarised): from 6 s (20 atoms, 60 k-points, light settings) to 2.2 min (20 atoms, 256 k-points) on 16 vCPUs, summing to 27 min.", "r²SCAN relaxation (20 atoms, 120 k-points, spin-polarised, 6 steps): 17 s on 16 vCPUs (AMD EPYC).", "r²SCAN single point with band energies, 3 runs (20 atoms, 256 k-points, spin-polarised): from 48 s (bands at 20 k-points) to 58 s (bands at 209 k-points) on 16 vCPUs (Intel Xeon), summing to 2.7 min.", "r²SCAN single point with density of states (20 atoms, 60 k-points, 480-point k-mesh for the density of states, spin-polarised): 19 s on 16 vCPUs (AMD EPYC).", "r²SCAN+SOC single point with density of states (20 atoms, 60 k-points, 480-point k-mesh for the density of states): 2.2 min on 16 vCPUs (Intel Xeon).", "r²SCAN+SOC single point with band energies (20 atoms, 60 k-points, bands at 20 k-points): 76 s on 16 vCPUs (Intel Xeon).", "Together these used 8.9 vCPU-hours."]}}